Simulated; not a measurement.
{"series": "Exchange of hydroxide, oxide or water for C₂H₂O₄, to give M(VI) with 1 × oxalate, at a net charge of 0", "what_changes": "the element M", "about": "These values are gathered from the members' own records, and the series may have further members that aren't given here. A pair of members is compared in the methods that have both. The methods disagree on it if two put it in opposite orders, each by more than any stated margin, and it's otherwise too close to tell if one is within that margin. Signs are counted likewise. A percentage is null where the mean size is within the margin. Agreement between methods doesn't show that they're right.", "quantities": [{"quantity": "log₁₀ K of exchange, with 12 outer waters", "methods_and_checks": ["Single points in def2-TZVPD and SMD water, with any CCSD(T) in a local approximation (DLPNO) and near its basis limit, on B3LYP-D4's structures and vibrations of the lowest forms that a learned potential proposed, at 25 °C. Any CCSD(T) has ωB97M-V's outer waters. All methods share their arrangements, which scatter by about 6 kJ/mol a solute, so small differences between members may be chance. We found too few measured constants of this sort to check it. As a rough guide, this is the check of our binding constants. Against 553 binding constants that were measured, or follow from measured constants, ωB97M-V's values with 12 outer waters were 2.5 powers of ten off on average (50% of their mean size), with a mean error of +1.8.", {"for": ["Mo", "W"], "about": "The local approximation can err more for a metal's oxo ions than for other species. On seven such reactions it was within 0.04 eV of canonical CCSD(T) for four, and off by 1.0, 2.2 and 2.3 powers of ten for the rest, the last being for HMnO₄'s pKa with no outer waters, which it puts at −2.0 against the canonical −4.3 (about 50% off)."}], "members": [{"member": "Cr", "note": "[CrO₂(OH)₂] + C₂H₂O₄ ⇌ [CrO₂(C₂O₄)(H₂O)₂]. Its record lists a doubt.", "ωB97M-V": -4.0, "PBE0-D3(BJ)": -6.6, "r²SCAN-D4": -4.4}, {"member": "Mo", "note": "[MoO₂(OH)₂(H₂O)] + C₂H₂O₄ ⇌ [MoO₂(C₂O₄)(H₂O)₂] + H₂O.", "ωB97M-V": 5.1, "PBE0-D3(BJ)": 4.8, "r²SCAN-D4": 4.7}, {"member": "Ru", "note": "[RuO(OH)₄] + C₂H₂O₄ ⇌ [RuO₂(C₂O₄)(H₂O)] + 2 H₂O. Its record lists a doubt.", "ωB97M-V": 1.7, "PBE0-D3(BJ)": 4.7}, {"member": "W", "note": "[WO₂(OH)₂(H₂O)₂] + C₂H₂O₄ ⇌ [WO(C₂O₄)(OH)₂(H₂O)] + 2 H₂O. Its record lists a doubt.", "ωB97M-V": 3.8, "PBE0-D3(BJ)": 5.7, "r²SCAN-D4": 4.5}]}, {"quantity": "log₁₀ K of exchange, with no outer waters", "methods_and_checks": ["Single points in def2-TZVPD and SMD water, with any CCSD(T) in a local approximation (DLPNO) and near its basis limit, on B3LYP-D4's structures and vibrations of the lowest forms that a learned potential proposed, at 25 °C. Each species' form was chosen by ωB97M-V, allowing for outer waters, and so needn't be its lowest without them, or in another method. We found too few measured constants of this sort to check it. As a rough guide, this is the check of our binding constants. Against 553 binding constants that were measured, or follow from measured constants, ωB97M-V's values with no outer waters were 9.3 powers of ten off on average (185% of their mean size), with a mean error of +9.3.", {"for": ["Cr", "Mo", "W"], "about": "The local approximation can err more for a metal's oxo ions than for other species. On seven such reactions it was within 0.04 eV of canonical CCSD(T) for four, and off by 1.0, 2.2 and 2.3 powers of ten for the rest, the last being for HMnO₄'s pKa with no outer waters, which it puts at −2.0 against the canonical −4.3 (about 50% off)."}]}, {"quantity": "the product's shortest bond from the centre to that ligand, in Å", "methods_and_checks": ["B3LYP-D4 in C-PCM water, with no outer waters. Each species' form was chosen by ωB97M-V, allowing for outer waters, and so needn't be its lowest without them, or in another method."], "members": [{"member": "Cr", "note": "In [CrO₂(C₂O₄)(H₂O)].", "B3LYP-D4": 1.878}, {"member": "Mo", "note": "In [MoO₂(C₂O₄)(H₂O)₂].", "B3LYP-D4": 1.998}, {"member": "Ru", "note": "In [RuO₂(C₂O₄)(H₂O)].", "B3LYP-D4": 1.935}, {"member": "W", "note": "In [WO(C₂O₄)(OH)₂(H₂O)].", "B3LYP-D4": 2.032}]}]}